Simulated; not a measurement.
{"title": "Diffusion of W through ZrSi₂, by Zr vacancies", "series": ["Guests in ZrSi₂, on the Zr site", "W in silicides, on a metal's site"], "method": "Plane-wave PAW DFT in our DFT code, in a neutral periodic cell of the ideal crystal, of fixed size, at 0 K, with no zero-point energy or spin–orbit coupling. The learned potential PET-MAD-S 1.6 proposed starting structures, and gives none of the values. r²SCAN relaxed them with quicker settings: a 2×2×2 k-mesh, a smearing of 0.2 eV, coarser grids, larger cores for a host's late metals, and plane waves that fade out around 390 eV. r²SCAN's energies are single points at those structures, on a 5×5×5 mesh (interpolated from a coarser one) with that cutoff at 390 eV and a search for lower electronic and magnetic states, and are extrapolated from a smearing of 0.1 eV to none. PBEsol, RPBE and optB86b-vdW gave single points on the coarse mesh, with spin only where r²SCAN has moments and with those structures stretched to each one's own lattice, and take r²SCAN's correction for the mesh.", "search": "The potential found 27 forms and tried 143 paths between them. r²SCAN then made 30 relaxations, screened the saddles that could matter by single points, and made 24 climbing-image elastic bands, from bent starts. No saddle's vibrations were calculated. The search allows one vacancy, within 6.6 Å of the guest, and at most one host atom on a wrong site, so it leaves out clusters of vacancies. This is diffusion through the perfect lattice, while in a real film grain boundaries are often much faster.", "definitions": "The migration barrier is the highest saddle of the lowest path found on which the guest can travel without end, over the defect's lowest form. The pair has to travel as a whole, so the vacancy must also get round the guest, or leave it and come back. A binding energy is positive where the two attract. The activation energies are the highest saddle over the lone guest on its site, with and without the cost of making the vacancy, and hold at low temperature while few guests are paired. But where a vacancy costs less than the binding energy, most guests on these sites are paired in equilibrium, so the one with equilibrium vacancies counts from the pair, and equals the migration barrier. Clusters aren't allowed for. A guest that prefers another sort of site has to pay that difference too. A removed host atom goes to a reservoir at either of two limits. Each is where the host meets that pure element (hexagonal close-packed Zr; diamond-cubic Si) or, if that comes first, where the other element's vacancies cost nothing. Each method has its own limits, which are named as in r²SCAN. These are outer bounds, which ignore antisites, the host's other compounds and any that the guest would form. A relaxation volume is by how much the defect would swell the crystal at a fixed shape (which the bulk modulus also assumes), and directions are on the conventional cell's three axes.", "known_errors": "Against measurements, the main method's activation energies with equilibrium vacancies, taken at a pure element's chemical potential or midway between the two and not at these records' narrower limits, were 51% off on average (2.25 eV, and at worst 101% too high, for Mo in MoSi₂) for 10 cases in TiC, ZrC, NbC, NiAl, MoSi₂, TiSi₂, CoSi₂ and TiN, and 9 were too high. That misses our mark for the values. The other functionals erred alike. The cell's size and the search's limits explain a part. The rest, which wasn't tested, is probably that real samples are off stoichiometry, and diffuse by clusters of defects or along boundaries. So diffusion in a real film may be many decades faster. The barrier wasn't checked apart from the other terms. In tests, a final mesh 1.6 times as dense moved 9 barriers by 0.01 eV on average (0.4% of their size, and 0.03 eV at most), and 21 vacancies' formation energies by 0.03 eV on average (1.4% of their size, and 0.13 eV at most). Cells of twice the size moved 14 barriers by 0.09 eV on average (3.0% of their size, and 0.39 eV at most), and 12 vacancies' formation energies by 0.07 eV on average (2.3% of their size, and 0.29 eV at most). VASP in our DFT code's place moved 7 barriers by 0.01 eV on average (0.3% of their size, and 0.02 eV at most), and 4 vacancies' formation energies by 0.01 eV on average (0.3% of their size, and 0.02 eV at most). The search can miss a lower path or form. Of 53 routes that a test searched again, twice as hard and with other potentials, 4 ended with a saddle or a resting form over 0.1 eV lower, and 2 with one that much higher, by up to 23% of the barrier. Binding energies are less sure in proportion. The denser mesh moved 7 of them by 0.03 eV on average (9% of their size, and 0.06 eV at most), and the larger cells moved 10 by 0.04 eV (10%, and 0.14 eV at most).", "doubts": ["Some of these results are doubtful; see the notes after them."], "host": {"name": "ZrSi₂", "structure": "ZrSi₂ type (C49)", "space_group": "Cmcm (63)", "r²SCAN lattice constants, Å": [3.688, 14.868, 3.666], "r²SCAN bulk modulus, GPa": 133, "supercell": "120 sites, at least 13.93 Å from their images", "formation energy, eV per atom": {"r²SCAN": -0.66, "PBEsol": -0.76, "RPBE": -0.63, "optB86b-vdW": -0.67}, "r²SCAN mean Bader charges, e": {"Zr": 1.44, "Si": -0.72}, "r²SCAN chemical potentials, in eV from the pure elements'": {"Zr-rich (where Si vacancies cost nothing)": {"Zr": -0.4, "Si": -0.79}, "Si-rich": {"Zr": -1.99, "Si": 0.0}}}, "values": {"migration barrier, eV": {"r²SCAN": 4.72, "PBEsol": 5.01, "RPBE": 4.53, "optB86b-vdW": 4.74}, "vacancy's formation energy, eV": {"against pure Zr": {"r²SCAN": 3.59, "PBEsol": 3.58, "RPBE": 3.28, "optB86b-vdW": 3.44}, "Zr-rich (where Si vacancies cost nothing)": {"r²SCAN": 3.19, "PBEsol": 3.58, "RPBE": 3.05, "optB86b-vdW": 3.44}, "Si-rich": {"r²SCAN": 1.6, "PBEsol": 1.3, "RPBE": 1.39, "optB86b-vdW": 1.43}}, "activation energy with equilibrium vacancies, eV": {"Zr-rich (where Si vacancies cost nothing)": {"r²SCAN": 7.47, "PBEsol": 8.17, "RPBE": 7.16, "optB86b-vdW": 7.78}, "Si-rich": {"r²SCAN": 5.88, "PBEsol": 5.89, "RPBE": 5.5, "optB86b-vdW": 5.77}}, "binding energy of the lowest pair, eV": {"r²SCAN": 0.45, "PBEsol": 0.41, "RPBE": 0.42, "optB86b-vdW": 0.41}, "activation energy at a fixed concentration of vacancies, eV": {"r²SCAN": 4.28, "PBEsol": 4.59, "RPBE": 4.11, "optB86b-vdW": 4.33}, "r²SCAN binding energy of a pair 6.34 Å apart, partly with the quicker settings, eV": -0.04, "the path's highest hop that moves the guest": {"in which": "the guest moves 2.81 Å", "its top over the lowest pair, eV": {"r²SCAN": 4.35, "PBEsol": 4.62, "RPBE": 4.13, "optB86b-vdW": 4.36}}, "directions": "That barrier is for travel along [1 0 0] or any equivalent. A vacancy that goes further than 6.6 Å from the guest wasn't tried, and might open more directions at that barrier.", "migration barrier within the (0 1 0) plane or any equivalent (an upper bound), eV": {"r²SCAN": 4.94, "PBEsol": 5.28, "RPBE": 4.72, "optB86b-vdW": 4.96}, "agreement": "r²SCAN, PBEsol, RPBE and optB86b-vdW put the migration barrier from 4.53 to 5.01 eV, a spread of 10% of r²SCAN's value."}, "rates": {"about": "Each is log₁₀ of a rate in s⁻¹, as ν exp(−E/kT) with that functional's energy. ν is 4.1 THz, the frequency in a sine-shaped well of the limiting hop's r²SCAN height, length and mass. That leaves out the entropy and the number of equivalent hops, which can add two or more decades, and an error of 0.1 eV is 0.75 decades at 400 °C.", "one pair's passages over the highest saddle": {"100 °C": {"r²SCAN": -51.2, "PBEsol": -55.0, "RPBE": -48.5, "optB86b-vdW": -51.4}, "400 °C": {"r²SCAN": -22.8, "PBEsol": -24.9, "RPBE": -21.3, "optB86b-vdW": -22.9}, "800 °C": {"r²SCAN": -9.6, "PBEsol": -10.9, "RPBE": -8.6, "optB86b-vdW": -9.7}}}, "the lowest form, in r²SCAN": {"form": "The guest is on a site of Zr, 0.15 Å from its centre. Empty site: Zr (3.7 Å from the guest).", "guest's nearest atoms' distances, Å": {"Si": [2.59, 2.59, 2.65, 2.68, 2.68, 2.69, 2.7, 2.7, 3.0, 3.0]}, "guest's Bader charge, e": 0.36, "guest's Bader volume, Å³": 16.9, "guest's moment, μB": 0.0, "relaxation volume, Å³": -17.9, "atoms around the guest (x y z from it, Å)": "Si -1.63 0.76 1.86; Si 1.63 0.76 1.86; Si 0.00 -1.89 1.85; Si -1.82 -1.98 -0.01; Si 1.82 -1.98 -0.01; Si 0.00 -1.99 -1.82; Si 1.79 0.91 -1.80; Si -1.78 0.91 -1.80; Si 1.81 2.39 0.04; Si -1.81 2.39 0.04"}, "the highest saddle, in r²SCAN": {"on a hop in which": "an atom of Zr moves 3.68 Å", "guest's nearest atoms' distances, Å": {"Si": [2.38, 2.41, 2.49, 2.66, 2.71, 2.72, 2.81, 2.81, 2.93]}, "guest's Bader charge, e": 0.07, "guest's Bader volume, Å³": 17.1, "guest's moment, μB": 0.0, "relaxation volume, Å³": 0.3, "atoms around the guest (x y z from it, Å)": "Si 0.44 -1.52 -1.77; Si -1.81 0.52 1.51; Si 1.98 0.46 1.44; Si -1.69 2.02 -0.39; Si -1.55 0.41 -2.19; Si 0.17 -2.32 1.41; Si -1.55 -2.30 -0.46; Si 1.94 2.00 -0.41; Si 1.85 0.45 -2.23; Zr 0.13 2.85 1.43; Zr 0.12 -0.27 3.29"}, "path": {"about": "Energies here are r²SCAN's with the quicker settings, over form A, which is the lowest with the final ones. These hops can be repeated without end, and each round advances the guest by 1.84 Å along [1 0 0] on average.", "forms": {"A": {"energy, eV": 0.0, "form": "The guest is on a site of Zr, 0.15 Å from its centre. Empty site: Zr (3.7 Å from the guest)."}, "B": {"energy, eV": 0.38, "form": "The guest is on a site of Zr, 0.16 Å from its centre. Empty site: Zr (4.9 Å from the guest)."}, "C": {"energy, eV": 3.16, "form": "The guest lies off the sites, 1.95 Å from the nearest. Empty sites: Zr (2.9 Å from the guest), Zr (2.9 Å from the guest)."}, "D": {"energy, eV": 3.49, "form": "The guest lies off the sites, 1.83 Å from the nearest. Empty or shared sites: Si (1.8 Å from the guest), Zr (2.7 Å from the guest), Zr (3.0 Å from the guest), Si (4.3 Å from the guest). An atom of Si (2.4 Å from the guest) lies off the sites, 2.31 Å from an atom of Si. An atom of Si (2.5 Å from the guest) lies off the sites, 2.52 Å from an atom of Si."}}, "hops": [{"from": "B", "to": "B", "in which": "an atom of Zr moves 3.68 Å", "top, eV": 4.63}, {"from": "B", "to": "C", "in which": "the guest moves 2.81 Å", "top, eV": 4.28}, {"from": "C", "to": "D", "in which": "an atom of Si moves 1.64 Å", "top, eV": 3.64}, {"from": "D", "to": "B", "in which": "the guest moves 2.49 Å and an atom of Si moves 1.67 Å", "top, eV": 3.77}]}, "notes_on_the_results": {"doubts": ["A host atom's hop limits the path, and atoms can take wrong sites well under its top. Cycles with two host atoms on wrong sites weren't tried, so the barrier is an upper bound."]}, "run_times": ["r²SCAN relaxation of the perfect supercell, in our DFT code (120 atoms): 83 s on 16 vCPUs (AMD EPYC).", "r²SCAN single points at the full cutoff, on the fine mesh with a search for lower electronic states, and on the coarse mesh, in our DFT code, 9 runs (119 to 120 atoms): 26 to 36 s each on one H100.", "single points in PBEsol, RPBE, optB86b-vdW, in our DFT code, 4 runs (119 to 120 atoms): 9 to 36 s each on one H100.", "relaxations of a reference crystal or molecule in each functional, in our DFT code, 8 runs (1 to 8 atoms): 4 to 55 s each on 8 vCPUs (AMD EPYC).", "a search for forms and paths with the learned potential PET-MAD-S 1.6, which only proposes structures (119 atoms): 2,532 s on 8 vCPUs (Intel Xeon).", "a stretch of the search for the lowest path, which is many r²SCAN relaxations and elastic bands, in our DFT code (119 atoms): 974 s on one H100.", "a search for single sites' forms with the learned potential PET-MAD-S 1.6, which only proposes structures, 2 runs (119 to 120 atoms): 124 to 249 s each on 4 vCPUs (AMD EPYC, Intel Xeon).", "r²SCAN relaxations of one site, in our DFT code, 2 runs (119 to 120 atoms): 170 to 412 s each on 8 vCPUs (AMD EPYC, AMD EPYC 9755)."]}